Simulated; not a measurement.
{"series": "Loss of O2CH from MCl3(O2CH) as a radical, in the gas", "what_changes": "the central atom, M", "about": "These values are gathered from the members' own records, and the series may have further members that aren't given here. A pair of members is compared in the methods that have both. The methods disagree on it if two put it in opposite orders, each by more than any stated margin, and it's otherwise too close to tell if one is within that margin. Signs are counted likewise. A percentage is null where the mean size is within the margin. Agreement between methods doesn't show that they're right.", "quantities": [{"quantity": "the reaction's enthalpy at 298 K, in kJ/mol", "methods_and_checks": [{"for": ["TiCl3(O2CH)", "ZrCl3(O2CH)", "HfCl3(O2CH)"], "about": "Single points, in Gaussian bases, on PBE0-D3(BJ) structures, with shared vibrational and spin–orbit terms. CCSD(T) is in a triple-zeta basis, with MP2's correction to quadruple zeta. A member may never have been made. The check that follows covers only the members that are marked as within it. On 30 measured transition metals' bond enthalpies (nearly all to F, Cl or methyl, and none of them to Zr or Hf), ωB97M-V is off by a mean of 18 kJ/mol (4.8%), and passes the marks that were set beforehand."}, {"for": ["SiCl3(O2CH)", "GeCl3(O2CH)", "SnCl3(O2CH)"], "about": "Single points, in Gaussian bases, on PBE0-D3(BJ) structures, with shared vibrational and spin–orbit terms. CCSD(T) is in a triple-zeta basis, with MP2's correction to quadruple zeta. A member may never have been made. The check that follows covers only the members that are marked as within it. On 36 measured main-group bond enthalpies (nearly all to H, halogens or alkyls, and none of them to Ga or In), ωB97M-V is off by a mean of 10 kJ/mol (3.1%), and passes the marks that were set beforehand."}], "members": [{"member": "TiCl3(O2CH)", "note": "ωB97M-V's reaction energy is 34 kJ/mol below CCSD(T)'s 420 (both electronic), so the main value is unsure. CCSD(T) is unsure for O2CH, whose T1 diagnostic is 0.050. The DFT code warned of O2CH in CCSD(T) (other roots, reference not lowest), so that method's value is less sure.", "ωB97M-V": 366.8, "PBE0-D3(BJ)": 360.2, "r²SCAN-D4": 377.5, "ωB97M(2)": 393.4, "CCSD(T)": 401.3}, {"member": "ZrCl3(O2CH)", "note": "CCSD(T) is unsure for O2CH, whose T1 diagnostic is 0.050. The DFT code warned of O2CH in CCSD(T) (other roots, reference not lowest), so that method's value is less sure.", "ωB97M-V": 510.8, "PBE0-D3(BJ)": 484.5, "r²SCAN-D4": 473.4, "ωB97M(2)": 511.7, "CCSD(T)": 517.1}, {"member": "HfCl3(O2CH)", "note": "CCSD(T) is unsure for O2CH, whose T1 diagnostic is 0.050. The DFT code warned of O2CH in CCSD(T) (other roots, reference not lowest), so that method's value is less sure.", "ωB97M-V": 541.8, "PBE0-D3(BJ)": 511.4, "r²SCAN-D4": 497.6, "ωB97M(2)": 543.3, "CCSD(T)": 551.8}, {"member": "SiCl3(O2CH)", "note": "CCSD(T) is unsure for O2CH, whose T1 diagnostic is 0.050. The DFT code warned of O2CH in CCSD(T) (other roots, reference not lowest), so that method's value is less sure.", "ωB97M-V": 495.6, "PBE0-D3(BJ)": 452.2, "r²SCAN-D4": 431.7, "ωB97M(2)": 493.4, "CCSD(T)": 496.7}, {"member": "GeCl3(O2CH)", "note": "CCSD(T) is unsure for O2CH, whose T1 diagnostic is 0.050. The DFT code warned of O2CH in CCSD(T) (other roots, reference not lowest), so that method's value is less sure.", "ωB97M-V": 370.7, "PBE0-D3(BJ)": 342.0, "r²SCAN-D4": 320.9, "ωB97M(2)": 381.1, "CCSD(T)": 385.3}, {"member": "SnCl3(O2CH)", "note": "CCSD(T) is unsure for O2CH, whose T1 diagnostic is 0.050. The DFT code warned of O2CH in CCSD(T) (other roots, reference not lowest), so that method's value is less sure.", "ωB97M-V": 355.0, "PBE0-D3(BJ)": 323.7, "r²SCAN-D4": 309.5, "ωB97M(2)": 362.4, "CCSD(T)": 361.8}], "agreement": {"margin": 4.0, "all methods": {"on_each_member's_sign": {"agree": 6, "disagree": 0}, "on_each_pair's_order": {"agree": 14, "disagree": 0, "too_close_to_tell": 1}}, "PBE0-D3(BJ) against ωB97M-V": {"on_each_member's_sign": {"agree": 6, "disagree": 0}, "on_each_pair's_order": {"agree": 14, "disagree": 0, "too_close_to_tell": 1}, "mean_difference": -27.8, "mean_absolute_difference_as_percent_of_the_mean_size": 6.3, "mean_absolute_difference_in_changes_between_members_as_percent_of_their_mean_size": 13.5}, "r²SCAN-D4 against ωB97M-V": {"on_each_member's_sign": {"agree": 6, "disagree": 0}, "on_each_pair's_order": {"agree": 14, "disagree": 0, "too_close_to_tell": 1}, "mean_difference": -38.4, "mean_absolute_difference_as_percent_of_the_mean_size": 9.5, "mean_absolute_difference_in_changes_between_members_as_percent_of_their_mean_size": 27.6}, "ωB97M(2) against ωB97M-V": {"on_each_member's_sign": {"agree": 6, "disagree": 0}, "on_each_pair's_order": {"agree": 14, "disagree": 0, "too_close_to_tell": 1}, "mean_difference": 7.43, "mean_absolute_difference_as_percent_of_the_mean_size": 1.9, "mean_absolute_difference_in_changes_between_members_as_percent_of_their_mean_size": 12.0}, "CCSD(T) against ωB97M-V": {"on_each_member's_sign": {"agree": 6, "disagree": 0}, "on_each_pair's_order": {"agree": 14, "disagree": 0, "too_close_to_tell": 1}, "mean_difference": 12.2, "mean_absolute_difference_as_percent_of_the_mean_size": 2.8, "mean_absolute_difference_in_changes_between_members_as_percent_of_their_mean_size": 13.1}}}]}